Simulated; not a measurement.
{"material": "rutile TiO₂, as a (101) film strained 25% of the way to the lattice of MoO₂", "wanted": "its permittivity, soft modes and gap, as a capacitor's dielectric", "series": ["rutile TiO₂, as a (hkl) film strained 25% of the way to the lattice of MoO₂: the film's plane changes", "rutile TiO₂, as a (101) film strained 25% of the way to the lattice of an electrode: the electrode changes", "rutile TiO₂, as a (101) film strained towards the lattice of MoO₂: the share of the misfit changes"], "method": "Plane-wave PAW DFT in VASP 6.6.1 (a patched build, r10), at 0 K and without spin, in a neutral periodic cell, Ti₈O₁₆. It has a cutoff of 600 eV, mostly the GW potentials, a correction for Pulay stress, and 16 k-points, moved a quarter of a step off Γ. The learned potential PET-MAD searched for distortions from 33 shaken starts, and PBEsol relaxed its lowest minimum. Each functional relaxed the atoms and the lattice itself, and went on downhill wherever a vibration at Γ was unstable, alone or with a strain, whose stiffness was taken from the learned potential. So only distortions with this cell's period were tried. The film is a bulk cell with no surfaces, which can stretch and shear out of its plane. Its strain is counted from the stress-free cell's lattice in the same functional, made tetragonal at its own volume, and is positive in tension. The electrode gives only its lattice, which is relaxed in that functional without spin, in a cell that lets its Mo atoms pair. The misfit is between the two crystals' lattices, each averaged to its ideal phase's symmetry. Force constants are by central differences: along all 69 directions in PBEsol, and along the soft and polar ones (14 in r²SCAN+rVV10 and 12 in the LDA) in the others, with PBEsol's between the rest. Optical permittivities and Born charges are by perturbation theory, which VASP doesn't have for meta-GGAs. So each permittivity that is labelled r²SCAN+rVV10 has that functional's structure and forces, but PBEsol's optical part and Born charges on that structure. For fields of 1 MV/cm, the atoms are relaxed at fixed strain under the field's forces on their zero-field Born charges, with the symmetry that the field leaves. Gaps are on a finer mesh through Γ. A hybrid's is for the r²SCAN+rVV10 structure, as PBEsol's gap there plus the hybrid's change from it on a coarse mesh. The dielectric-dependent hybrid is PBE0 with its share of exact exchange set to 1 over PBEsol's mean optical permittivity there.", "definitions": "Permittivities are relative and at fixed strain, for one domain with classical ions at 0 K, and have no part from moving walls, hopping defects or carriers. a, b and c are the conventional axes of the ideal rutile structure, as this cell deforms them. Where it shears them, values along a, b and c are along the three perpendicular directions that lie nearest to them. A mean is a third of the trace. A numerical range is for every force constant being 0.1 eV/Å² stiffer or softer, and a permittivity is given as over a value where a direction that carries a dipole is too flat to resolve. The permittivity between two fields is the change in electric displacement over the change in field, each applied to the relaxed cell. An axis's soft mode is the lowest transverse vibration that gives at least a tenth of the ions' permittivity along it, or else the one that gives most. Where several give about a tenth, a slight change in the forces can change which that is. Even with no strain, a film's plane can split equal vibrations, and so their share. A negative frequency is an imaginary one. A polar distortion is one that allows a polarisation which the ions on their ideal sites wouldn't, and may be only a dopant's off-centring. Shifts are from the nearest ideal sites, less the anions' mean shift. Their polarisation has no part from the electrons, and includes that of the atoms that move around a dopant or vacancy, which isn't ferroelectricity. Space groups hold within 0.012 Å, and coordinations are Hoppe's effective ones. A cell's framework is the bonds of the cations on Ti's sites, up to 1.3 times each one's mean length. The cell counts as its phase while it keeps most of the ideal framework's bonds, gains few others, and keeps roughly its shape, so it may be tilted, distorted, or rebuilt around a dopant.", "known_errors": ["Against measurements, where the first method is judged by marks that were set beforehand. In these checks alone, a cell with any polar distortion counts as having a 1/ε of 0, since none of the measured crystals is ferroelectric.", "1/ε of rutile, anatase, SnO₂ and GeO₂ at room temperature, in r²SCAN+rVV10, PBEsol and the LDA: 7 values are off by a mean 27%, 31% and 21%, or with signs −23%, −31% and −19% (mark 20%). That misses.", "1/ε of rutile, titanates and BaZrO₃ under 50 K, in r²SCAN+rVV10, PBEsol and the LDA: 6 values are off by a mean 32%, 49% and 31%, or with signs −27%, −49% and −2.7% (mark 20%). That misses.", "1/ε between undoped oxides or their axes, in r²SCAN+rVV10, PBEsol and the LDA: 20 changes are off by 23%, 24% and 26% of their mean size (mark 50%); the sign is right in 20, 20 and 20 of 20 (mark 80%). That passes. Scored again afterwards, with each polar cell's own permittivity: 20 changes are off by 24%, 26% and 26% of their mean size; the sign is right in 20, 19 and 20 of 20.", "Anatase's soft mode under strain, with no measurement on strained rutile, in r²SCAN+rVV10, PBEsol and the LDA: 3 changes are off by 113%, 121% and 62% of their mean size (mark 50%); the sign is right in 3, 3 and 3 of 3 (mark 100%). That misses.", "SrTiO₃'s permittivity between ±1 MV/cm at room temperature, from a fit that is probably extrapolated, and which of two directions in rutile a field lowers more, in r²SCAN+rVV10, PBEsol and the LDA: 1 value is off by 39%, 54% and 17%, or with signs 39%, 54% and 17% (mark 30%); the sign is right in 1, 1 and 1 of 1 (mark 100%). That misses.", "Undoped oxides' soft modes at room temperature, in r²SCAN+rVV10, PBEsol and the LDA: 11 values are off by a mean 17%, 27% and 15%, or with signs −14%, −27% and −9% (mark 15%). That misses.", "Lattice constants from rutile to RuO₂, IrO₂ and SnO₂, in r²SCAN+rVV10, PBEsol and the LDA: 6 changes are off by 10%, 17% and 16% of their mean size (mark 20%); the sign is right in 6, 6 and 6 of 6 (mark 100%). That passes.", "Undoped oxides' lattice constants at room temperature, in r²SCAN+rVV10, PBEsol and the LDA: 12 values are off by a mean 0.2%, 0.3% and 1.2%, or with signs −0.2%, −0.3% and −1.2% (mark 0.5%). That passes.", "Undoped oxides' optical permittivity, which for the first method is PBEsol's on its structure, in r²SCAN+rVV10, PBEsol and the LDA: 7 values are off by a mean 15%, 16% and 15%, or with signs 15%, 16% and 15% (mark 10%). That misses.", "Undoped oxides' gaps, mostly optical ones, in HSE06, the dielectric-dependent hybrid, r²SCAN+rVV10, PBEsol and the LDA: 18 values are off by a mean 8%, 6%, 29%, 42% and 40%, or with signs −2.6%, 3.0%, −29%, −42% and −40% (mark 10%); 11 changes are off by 38%, 20%, 38%, 48% and 43% of their mean size (mark 50%); the sign is right in 10, 11, 10, 9 and 10 of 11 (mark 80%). That passes.", "Undoped rutile TiO₂ is much too soft here. Its permittivity in r²SCAN+rVV10 is about 270 along a and 440 along c, against a measured 90 and 167 at room temperature, and 115 and 251 at 4 K (Samara and Peercy). So it probably turns polar too readily with strain or dopants. In PBEsol even the stress-free crystal distorts, by its vibration at (½, ½, ¼), which the real one doesn't.", "A ferroelectric cell's permittivity is that of one frozen domain. So a dopant or strain that makes it more polar can lower it here, and yet raise it at room temperature, by bringing the Curie point nearer. No such permittivity has a check against measurements.", "A finer k-mesh moved a soft mode's force constant by up to 0.1 eV/Å² in rutile, anatase and SrTiO₃, which is about 3% of a permittivity of 100, and 30% of one of 1,000. Equivalent axes can differ by as much. Four cases were repeated whole on finer meshes, which moved their gaps by under 1%.", "In the first 63 repeats in Quantum ESPRESSO, with other potentials, PBEsol's 1/ε differed by a median 3%. Soft crystals differed more: KTaO₃'s permittivity was about 330 here and 2,500 there, and BaO's 109 and 75.", "The learned potential slightly favours polar forms. Of the first 135 cells that were searched again from another seed, two ended lower, by 1 and 4 meV per formula unit. "], "doubts": ["Some of these results are doubtful; see the notes after them."], "static_permittivity_normal_to_the_film": {"r²SCAN+rVV10": 346, "PBEsol": 445, "LDA": 401}, "static_permittivity_along_a_b_c": {"r²SCAN+rVV10": [238, 277, 493], "PBEsol": [195, 216, 650], "LDA": [282, 342, 610]}, "mean_static_permittivity": {"r²SCAN+rVV10": 336, "PBEsol": 352, "LDA": 411}, "principal_static_permittivities": {"r²SCAN+rVV10": [215, 277, 520], "PBEsol": [182, 216, 660], "LDA": [240, 342, 650]}, "optical_permittivity_along_a_b_c": {"PBEsol on the r²SCAN+rVV10 structure": [7.18, 7.27, 8.83], "PBEsol": [7.03, 7.11, 8.72], "LDA": [7.32, 7.42, 8.94]}, "normal to the film": {"static_permittivity's_numerical_range": {"r²SCAN+rVV10": [320, 377], "PBEsol": [397, 510], "LDA": [368, 443]}, "permittivity_between_fields_of_±1_MV_per_cm": {"r²SCAN+rVV10": 310, "PBEsol": 402, "LDA": 275}, "polarisation_gained_in_each_field_uC_per_cm2": {"r²SCAN+rVV10": [27.38, 27.27], "PBEsol": [35.65, 35.38], "LDA": [24.29, 24.29]}, "energy_stored_in_each_field_J_per_cm3": {"r²SCAN+rVV10": [11.54, 11.55], "PBEsol": [11.98, 12.04], "LDA": [10.27, 10.27]}}, "soft_mode_along_a_b_c_per_cm": {"r²SCAN+rVV10": [91, 94, 91], "PBEsol": [99, 97, 80], "LDA": [85, 82, 85]}, "its_share_of_the_ions'_permittivity": {"r²SCAN+rVV10": [0.33, 0.16, 0.48], "PBEsol": [0.12, 0.27, 0.41], "LDA": [0.43, 0.28, 0.85]}, "the_cell's_lowest_and_highest_optical_vibration_per_cm": {"PBEsol": [13, 784]}, "gap_eV": {"r²SCAN+rVV10": 2.23, "PBEsol": 1.91, "LDA": 1.85, "HSE06": 3.42, "dielectric-dependent hybrid": 3.04}, "dielectric-dependent_hybrid's_share_of_exact_exchange": 0.129, "space_group": {"r²SCAN+rVV10": "P1, barely polar", "PBEsol": "P1, barely polar", "LDA": "P2_1/c"}, "a_b_c_A": {"r²SCAN+rVV10": [4.59, 4.65, 2.943], "PBEsol": [4.6, 4.656, 2.933], "LDA": [4.555, 4.617, 2.911]}, "angles_deg": {"r²SCAN+rVV10": [90.0, 90.7, 90.0], "PBEsol": [90.0, 90.7, 90.0], "LDA": [90.0, 90.8, 90.0]}, "volume_per_formula_unit_A3": {"r²SCAN+rVV10": 31.41, "PBEsol": 31.41, "LDA": 30.61}, "mean_polar_shift_of_Ti_along_a_b_c_A": {"r²SCAN+rVV10": [0.0, 0.0, 0.0], "PBEsol": [0.0, 0.0, 0.0], "LDA": [0.0, 0.0, 0.0]}, "polarisation_of_the_ions'_shifts_by_formal_charges_uC_per_cm2": {"r²SCAN+rVV10": 0.0, "PBEsol": 0.1, "LDA": 0.0}, "saddles_that_it_left": {"PBEsol": ["Pc, with a vibration of 31i per cm, for a gain of 0.75 meV per formula unit"]}, "as_a_film": {"normal_along_a_b_c": [0.54, 0.0, 0.84], "electrode's_a_c_A": {"r²SCAN+rVV10": [4.848, 2.781], "PBEsol": [4.846, 2.773], "LDA": [4.814, 2.758]}, "strain_of_a_c_that_sets_the_plane_percent": {"r²SCAN+rVV10": [1.44, -1.44], "PBEsol": [1.37, -1.41], "LDA": [1.44, -1.38]}, "mean_stress_in_the_plane_GPa": {"r²SCAN+rVV10": 3.6, "PBEsol": 3.0, "LDA": 3.9}, "energy_over_the_stress-free_cell_meV_per_formula_unit": {"r²SCAN+rVV10": 7.7, "PBEsol": 6.0, "LDA": 7.8}}, "what_explains_them_in_r²SCAN+rVV10": {"by_element": {"Ti": {"mean_bond_A": 1.958, "shortest_bond_A": 1.909, "coordination": 5.9, "largest_shift_A": 0.06, "mean_PBEsol_born_charge_along_a_b_c_e": [6.05, 6.17, 7.64]}, "O": {"largest_shift_A": 0.02, "mean_PBEsol_born_charge_along_a_b_c_e": [-3.03, -3.09, -3.82]}}, "framework's_bonds": {"ideal": 48, "lost": 0, "new": 0}, "valence_edge": {"over_the_mean_potential_at_the_oxygen_cores_eV": 122.74, "elements'_shares": {"O": 0.96}}, "conduction_edge": {"over_the_mean_potential_at_the_oxygen_cores_eV": 124.98, "elements'_shares": {"Ti": 0.96}}}, "changes": {"from": "rutile TiO₂, as a (101) film at 0% biaxial strain", "1000 over the static permittivity normal to the film": {"r²SCAN+rVV10": 0.3, "PBEsol": 0.8, "LDA": -0.9, "methods_agree_on_the_sign": "no"}, "1000 over the mean static permittivity": {"r²SCAN+rVV10": -0.1, "PBEsol": 0.7, "LDA": -1.7, "methods_agree_on_the_sign": "no"}, "the permittivity between fields of ±1 MV/cm normal to the film": {"r²SCAN+rVV10": 37.0, "PBEsol": 36.0, "LDA": 37.0, "methods_agree_on_the_sign": "yes"}, "the gap, in eV": {"r²SCAN+rVV10": 0.02, "PBEsol": 0.04, "LDA": 0.01, "HSE06": 0.02, "dielectric-dependent hybrid": 0.04, "methods_agree_on_the_sign": "too close to tell"}}, "r²SCAN+rVV10_structure": {"cell_A": [[4.59, 4.65, 0.035], [4.59, -4.65, 0.035], [-4.47, 0.0, -5.92]], "fractional_positions": {"Ti": "0.3722 0.8658 0.7499; 0.1338 0.6216 0.2502; 0.8776 0.3841 0.7499; 0.2452 0.2416 0.4998; 0.6164 0.1285 0.2500; 0.9914 0.0037 0.0002; 0.7546 0.7582 0.4999; 0.5087 0.4964 0.0000", "O": "0.3729 0.1802 0.7512; 0.3771 0.5694 0.7491; 0.0554 0.7477 0.5008; 0.4450 0.7523 0.4993; 0.1273 0.3197 0.2492; 0.1226 0.9301 0.2507; 0.1948 0.5023 0.9988; 0.8774 0.0699 0.7491; 0.8727 0.6807 0.7509; 0.5553 0.2480 0.5013; 0.9446 0.2522 0.4990; 0.6228 0.4304 0.2511; 0.3050 0.9977 0.0009; 0.6944 0.0022 0.9991; 0.6273 0.8197 0.2487; 0.8056 0.4976 0.0009"}}, "notes_on_the_results": {"doubts": ["In r²SCAN+rVV10 and PBEsol a vibration is so flat that the space group, and the directions of any tilts or polarisation, aren't settled."]}, "run_times": ["a search with the learned potential PET-MAD, 3 runs (12 to 24 atoms): 35 to 100 s each on 16 vCPUs (AMD EPYC, Intel Xeon).", "PBEsol relaxation in VASP, 9 runs (12 to 24 atoms): 153 to 1,213 s each on 16 vCPUs (AMD EPYC, Intel Xeon).", "PBEsol forces on displaced atoms in VASP, 22 runs (24 atoms): 512 to 1,252 s each on 16 vCPUs (AMD EPYC, Intel Xeon).", "r²SCAN+rVV10 relaxation in VASP, 3 runs (12 to 24 atoms): 631 to 1,492 s each on 16 vCPUs (AMD EPYC).", "PBEsol permittivity and Born charges by perturbation theory in VASP, 3 runs (24 atoms): 1,211 to 1,339 s each on 16 vCPUs (AMD EPYC).", "r²SCAN+rVV10 forces on displaced atoms in VASP, 10 runs (24 atoms): 502 to 917 s each on 16 vCPUs (AMD EPYC, Intel Xeon).", "r²SCAN+rVV10 relaxation under constant forces in VASP, 7 runs (24 atoms): 967 to 3,428 s each on 16 vCPUs (AMD EPYC, Intel Xeon).", "r²SCAN+rVV10 levels on a fine mesh in VASP (24 atoms): 859 s on 16 vCPUs (Intel Xeon).", "PBEsol relaxation under constant forces in VASP, 2 runs (24 atoms): 940 to 1,174 s each on 16 vCPUs (AMD EPYC).", "PBEsol levels on a fine mesh in VASP, 3 runs (24 atoms): 144 to 295 s each on 16 vCPUs (AMD EPYC, Intel Xeon).", "LDA relaxation in VASP, 3 runs (12 to 24 atoms): 377 to 877 s each on 16 vCPUs (AMD EPYC, Intel Xeon).", "LDA forces on displaced atoms in VASP, 2 runs (24 atoms): 286 to 665 s each on 16 vCPUs (AMD EPYC, Intel Xeon).", "LDA permittivity and Born charges by perturbation theory in VASP (24 atoms): 811 s on 16 vCPUs (AMD EPYC).", "LDA relaxation under constant forces in VASP (24 atoms): 420 s on 16 vCPUs (AMD EPYC).", "LDA levels on a fine mesh in VASP (24 atoms): 136 s on 16 vCPUs (AMD EPYC).", "HSE06 single point in VASP, 2 runs (24 atoms): 635 to 667 s each on 32 vCPUs (AMD EPYC).", "dielectric-dependent hybrid single point in VASP (24 atoms): 363 s on 32 vCPUs (Intel Xeon)."]}